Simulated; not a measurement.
{"formula": "BaSnTe2", "space_group": "P2_1/c", "property": "electric field gradients and quadrupole couplings", "method": {"name": "r²SCAN+rVV10", "program": "dft", "known_error": "In our tests on 74 crystals, 83 quadrupole couplings of various elements lay typically 10% from the measured ones, and within 25% four times in five, though small ones can be far off."}, "notes": ["The gradients are for atoms at rest. Vzz is the tensor's principal value of largest size. A coupling is the size of eQVzz/h, for the isotope's tabulated quadrupole moment Q (Stone, IAEA, INDC(NDS)-0833, 2021). A site's number counts its element's sites in the structure's order.", "Spin–orbit coupling is left out, which can move the gradients at and beside Sn and Te. In our tests it moved some heavy elements' by next to nothing, and Bi's in Bi₂Se₃ by over half.", "The remaining notes are on the crystal's structure and ground state.", "The gap in r²SCAN+rVV10 is typically 20 to 30% too narrow, by our tests."], "caution": "The crystal's structure or ground state is in some doubt; see the notes after the results.", "structure": {"cell": {"a": 6.802, "b": 12.942, "c": 6.847, "beta": 98.03}, "sites": [["Ba", "4e", 0.1082, 0.1045, 0.2879], ["Sn", "4e", 0.4226, 0.635, 0.6654], ["Te", "4e", 0.1495, 0.1306, 0.7961], ["Te", "4e", 0.3848, 0.6432, 0.0988]], "relaxed_in": "r²SCAN+rVV10", "starting_structure": "a guess, made by putting other elements into a known structure and scaling its cell"}, "values": {"sites": {"Ba": {"Vzz_1e21_V_per_m2": 6.54, "asymmetry": 0.03, "Vzz_axis": "at 73° to its shortest bond (to Te)", "isotope": "137Ba", "quadrupole_coupling_size_MHz": 37.3, "highest_NQR_line_MHz": 18.7}, "Sn": {"Vzz_1e21_V_per_m2": -12.1, "asymmetry": 0.61}, "Te1": {"Vzz_1e21_V_per_m2": 33.9, "asymmetry": 0.01}, "Te2": {"Vzz_1e21_V_per_m2": -32.7, "asymmetry": 0.45}}}, "ground_state": {"method": "r²SCAN+rVV10", "program": "dft", "energy_above_hull_meV_per_atom": 24, "magnetic_order": "none"}, "notes_on_the_results": {"notes": ["Among the atoms of Ba, Vzz lies along 2 different directions.", "The remaining notes are on the crystal's structure and ground state.", "The crystal's relaxation moved far from the starting structure."]}, "run_times": {"this_property": ["r²SCAN+rVV10 single point with electric field gradients (16 atoms, 72 k-points): 15 s on 16 vCPUs (AMD EPYC)."]}}